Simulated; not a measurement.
{"formula": "InGa7N8", "space_group": "Cm", "property": "surface energy and band edges", "of": {"face": "(0 0 1)", "terminations": ["Ga2N2, with N at 0.82 Å beneath it as cut", "Ga2N2, with InGaN2 at 0.98 Å beneath it as cut"]}, "method": {"name": "r²SCAN on a slab, with HSE06 for the band edges that are marked so", "program": "dft", "known_error": "In our tests on ten faces, ionisation energies were on average 0.4 eV off in HSE06 and 0.8 in r²SCAN, and up to 1.1 and 1.7 too low (MgO), and seven faces' affinities 0.3 and 0.4 eV off on average, and up to 0.9 and 1.2; the surface energy is untested."}, "notes": ["The band edges are the crystal's own, and leave out the face's states in the gap, which either side may hold.", "The cut breaks 11.8 Ga–N (1.93 to 1.97 Å) bonds per nm², for the two new faces together.", "The slab's two sides differ, so its energy and stress are their means, and any pair of numbers is in the order of the terminations.", "The slab is bare and stoichiometric. A learned potential (PET-OMat) chose its cut and starting positions, from which r²SCAN relaxed it, with its middle held. A reconstruction may have been missed.", "The remaining notes are on the crystal's structure and ground state.", "The gap in r²SCAN is typically 20 to 30% too narrow, by our tests."], "caution": "Some of these results are doubtful; see the notes after them.", "values": {"mean_surface_energy_J_per_m2": 1.77, "ionisation_energy_eV": [5.67, 6.23], "electron_affinity_eV": [3.8, 4.36], "ionisation_energy_hse06_eV": [6.08, 6.67], "electron_affinity_hse06_eV": [3.38, 3.98], "filled_surface_states_above_valence_top_eV": 0.42, "mean_tensile_surface_stress_averaged_over_directions_N_per_m": -1.5, "outer_atoms_move_out_from_slab_middle_A": [{"Ga": -0.25, "N": -0.11}, {"Ga": -0.33, "N": 0.03}]}, "structure": {"cell": {"a": 10.509, "b": 6.455, "c": 7.669, "beta": 133.15}, "sites": [["In", "2a", 0, 0, 0], ["Ga", "2a", 0.0865, 0, 0.6668], ["Ga", "2a", 0.501, 0, 0.0054], ["Ga", "2a", 0.578, 0, 0.6665], ["Ga", "4b", 0.2498, 0.2524, 0.5026], ["Ga", "4b", 0.3363, 0.2496, 0.1729], ["N", "2a", 0.2018, 0, 0.0009], ["N", "2a", 0.2747, 0, 0.6686], ["N", "2a", 0.69, 0, 0.0039], ["N", "2a", 0.7544, 0, 0.6489], ["N", "4b", 0.0246, 0.2636, 0.1807], ["N", "4b", 0.4376, 0.2522, 0.5038]], "relaxed_in": "r²SCAN", "starting_structure": "an ordered model of a disordered alloy, made by putting other elements into a structure from the Materials Project or the Crystallography Open Database and relaxing it with the learned potential PET-OMat", "slab": {"atoms": 48, "thickness_A": 16.8, "surface_cell": {"a": 6.17, "b": 6.17, "gamma": 116.9}}}, "ground_state": {"method": "r²SCAN", "program": "dft", "energy_above_hull_meV_per_atom": 30, "magnetic_order": "none"}, "notes_on_the_results": {"notes": ["The surface stress isn't converged with thickness: a thinner slab gives -1.2 N/m.", "Another cut of this face gives 1.72 J/m², as the mean of its two sides."]}, "run_times": {"this_property": ["The learned potential PET-OMat, first guess at the structure, which DFT may not use (16 atoms): 10 s on 4 vCPUs (AMD EPYC).", "The learned potential PET-OMat, screening and relaxations of candidate slabs, 4 runs (at most 128 atoms): from 66 s (1 face) to 8.4 min (14 faces) on 16 vCPUs, summing to 14 min.", "r²SCAN single point, 19 runs: from 14 s (64 atoms, 4 k-points, cell with vacuum) to 4.4 min (80 atoms, 81 k-points, cell with vacuum) on 16 vCPUs (AMD EPYC), summing to 21 min.", "r²SCAN single point, 8 runs: from 7 s (32 atoms, 4 k-points, cell with vacuum) to 19 s (32 atoms, 16 k-points, cell with vacuum) on 4 vCPUs (AMD EPYC), summing to 93 s.", "r²SCAN relaxation in a fixed cell, 9 runs (cell with vacuum): from 13 s (32 atoms, 9 k-points, 4 steps) to 3.4 min (80 atoms, 36 k-points, 5 steps) on 16 vCPUs (AMD EPYC), summing to 7.5 min.", "r²SCAN single point with band energies, 3 runs (cell with vacuum): from 23 s (48 atoms, 16 k-points, bands at 13 k-points) to 1.7 min (96 atoms, 8 k-points, bands at 17 k-points) on 16 vCPUs (AMD EPYC), summing to 2.6 min.", "r²SCAN single point with band energies, 2 runs (16 atoms, bands at 1 k-point): 5 s (32 k-points) and 6 s (45 k-points) on 4 vCPUs (AMD EPYC).", "HSE06 single point (16 atoms, 45 k-points): 17 s on 16 vCPUs (AMD EPYC).", "HSE06 single point, 4 runs (cell with vacuum): from 1.8 min (32 atoms, 4 k-points) to 60 min (48 atoms, 16 k-points) on 16 vCPUs (AMD EPYC), summing to 85 min.", "Together these used 35 vCPU-hours.", "These runs were for 6 cuts of its faces together."]}}